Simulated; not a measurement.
{"formula": "NaMgAuTe2", "space_group": "P2/c", "property": "effective masses", "method": {"name": "r²SCAN+rVV10 without spin–orbit coupling or phonons, as the bare bands' conductivity masses, averaged over each edge's carriers at 300 K", "program": "The DFT code and BoltzTraP2 26.3.1", "known_error": "In our tests against HSE06 with spin–orbit coupling, r²SCAN's mean masses were 8% off for the electrons of 12 semiconductors and 13% off for the holes of nine, which were mostly too light."}, "notes": ["A carrier's mass is the harmonic mean over directions.", "The distance to the next band is the least at one k-point, among the states within 0.1 eV of the edge.", "Spin–orbit coupling on its heavy atoms can change the masses markedly.", "Coordinates of k are in the reciprocal axes of the conventional cell.", "The remaining notes are on the crystal's structure and ground state.", "The gap in r²SCAN+rVV10 is typically 20 to 30% too narrow, by our tests.", "With spin–orbit coupling a gap in r²SCAN+rVV10 is usually too narrow, so it needn't be nearer the real one than the gap without."], "structure": {"cell": {"a": 7.381, "b": 5.204, "c": 7.633, "beta": 101.44}, "sites": [["Na", "2e", 0, 0.3556, 0.25], ["Mg", "2f", 0.5, 0.9721, 0.25], ["Au", "2b", 0.5, 0.5, 0], ["Te", "4g", 0.2295, 0.1759, 0.9633]], "relaxed_in": "r²SCAN+rVV10", "starting_structure": "a calculated one from the Alexandria database"}, "values": {"electron_mass_mₑ": 0.55, "electron_masses_by_direction_mₑ": {"normal to the ab plane": 0.33, "along b": 0.77, "along a": 0.93}, "electron_density_of_states_mass_mₑ": 1.0, "effective_density_of_conduction_states_at_300_K_per_cm3": 2.5e+19, "conduction_bottom_at": "near k = (0.14, 0, −0.03)", "distance_to_the_next_conduction_band_eV": 0.6, "hole_mass_mₑ": 0.61, "hole_masses_by_direction_mₑ": {"at 5° from the normal to the ab plane": 0.39, "along b": 0.55, "at 5° from a": 1.7}, "hole_density_of_states_mass_mₑ": 0.68, "effective_density_of_valence_states_at_300_K_per_cm3": 1.4e+19, "valence_top_at": "zone-boundary point k = (0.5, 0, 0)", "distance_to_the_next_valence_band_eV": 0.69}, "ground_state": {"method": "r²SCAN+rVV10", "program": "dft", "energy_above_hull_meV_per_atom": 47, "magnetic_order": "none"}, "run_times": {"this_property": ["r²SCAN+rVV10 single point with band energies, 6 runs (10 atoms, 36 k-points): from 9 s (bands at 63 k-points) to 29 s (bands at 278 k-points) on 16 vCPUs (Intel Xeon), summing to 1.7 min.", "r²SCAN+rVV10 single point with band energies (10 atoms, 36 k-points, bands at 1 k-point): 10 s on 4 vCPUs (Intel Xeon).", "BoltzTraP2, band interpolation and Boltzmann transport (10 atoms, 3 bands, 664 irreducible k-points): 25 s on 4 vCPUs (AMD EPYC).", "Together these used 30 vCPU-minutes."]}}